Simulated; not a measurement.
{"formula": "SnW(PO4)2", "space_group": "C2/m", "property": "altermagnetism and spin splitting", "method": {"name": "r²SCAN+U (U = 3 eV on W)", "program": "dft", "known_error": "Its classing of a given order agreed with a second analysis for all 137 antiferromagnets in our tests, so it is as sure as the calculated order and structure."}, "notes": ["These values belong to the calculated collinear order, which may well not be the real one, and another order would have others.", "In the calculated order, spins are opposed in half of the W–W pairs at 4.84 Å and in all at 5.33 Å. The real crystal's pattern can be another.", "The values leave out spin–orbit coupling.", "The remaining notes are on the crystal's structure and ground state.", "The gap in r²SCAN+U may be too narrow, but a U on Mo or W can also open a gap in a crystal that is really a metal.", "The magnetic orders were compared without spin–orbit coupling, which is strong on W, and can change which is lowest.", "r²SCAN+U can choose the wrong magnetic order, or give one to a crystal that really has none."], "caution": "The crystal's structure or ground state is in some doubt; see the notes after the results.", "values": {"is_altermagnet": false, "largest_spin_moment_within_a_sphere_μB": 0.92}, "structure": {"cell": {"a": 8.071, "b": 5.328, "c": 7.459, "beta": 92.21}, "sites": [["Sn", "2a", 0, 0, 0], ["W", "2c", 0, 0, 0.5], ["P", "4i", 0.364, 0, 0.7217], ["O", "4i", 0.24, 0, 0.5588], ["O", "4i", 0.2903, 0, 0.9039], ["O", "8j", 0.0269, 0.2614, 0.2983]], "relaxed_in": "r²SCAN+U (U = 3 eV on W)", "starting_structure": "a calculated one from the Alexandria database"}, "ground_state": {"method": "r²SCAN+U", "program": "dft", "energy_above_hull_meV_per_atom": 39, "magnetic_order": "antiferromagnetic"}, "notes_on_the_results": {"notes": ["It isn't an altermagnet, since a translation takes one spin's atoms to the other's, which makes the two spins' bands the same at every k-point. None of the orders that were searched is one.", "The remaining notes are on the crystal's structure and ground state.", "The lowest calculated mixture of competing phases rests on the fitted energy of W, with which that metal's compounds are usually off by 0.1 eV for each of its atoms, and seldom by over 0.3. Alloys and other metal-rich compounds of W are left out in r²SCAN+U, and one of them might lower the mixture."]}}